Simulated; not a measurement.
{"formula": "RbCr(SO4)2", "space_group": "P-3", "property": "magnetocrystalline anisotropy and orbital moments", "method": {"name": "r²SCAN with spin–orbit coupling, in the projected form, by second variation", "program": "dft", "known_error": "On insulators with first-row d³ or high-spin d⁵ ions in our tests, it missed the measured anisotropy by up to 0.35 meV per magnetic atom. On eight of those in the DFT code, second variation missed by up to 0.13 meV, which was half of that crystal's measured value, and gave the wrong sign for one with a tiny anisotropy. r²SCAN has no unique form for spins that can tilt. On 60 random magnets with small cells, in the DFT code but with older PAW data and coarser k-meshes, the spin–orbit part in its multicollinear form, which we trust less, differed from the projected form's by a median of 21%, and had the other sign for 6. In the projected form, second variation came within 10% of self-consistent runs for 56 of the 58 of those that had both."}, "notes": ["These values belong to the calculated collinear order, which may well not be the real one, and another order would have others.", "The anisotropy is for 0 K, and includes the dipolar energy. We haven't tested the orbital moments against measurements.", "The remaining notes are on the crystal's structure and ground state.", "In our tests on oxides, the gap in r²SCAN with a U missed measured ones by 0.5 eV on average, and was about as often too wide as too narrow.", "r²SCAN+U can choose the wrong magnetic order, or give one to a crystal that really has none."], "caution": "Some of these results are doubtful; see the notes after them.", "structure": {"cell": {"a": 4.8, "c": 8.377}, "sites": [["Rb", "1a", 0, 0, 0], ["Cr", "1b", 0, 0, 0.5], ["S", "2d", "1/3", "2/3", 0.3], ["O", "2d", "1/3", "2/3", 0.1268], ["O", "6g", 0.0626, 0.3569, 0.3592]], "relaxed_in": "r²SCAN+U (U = 1 eV on Cr)", "starting_structure": "a calculated one from the Open Quantum Materials Database"}, "values": {"anisotropy_constant_MJ_per_m3": -0.0047, "anisotropy_energy_meV_per_magnetic_atom": -0.0049, "easy_plane_at_right_angles_to": "c", "direction_is_clear_of_the_known_error": false, "spin_magnetisation_T": 0.21, "orbital_moments_μB": {"spins along c": {"Cr": -0.027}, "spins along a": {"Cr": -0.026}}}, "measured": ["Measured: saturation moment per atom 0.25 μB (powder, 1.8 K, magnetisation against field)."], "ground_state": {"method": "r²SCAN+U", "program": "dft", "energy_above_hull_meV_per_atom": 0, "magnetic_order": "ferromagnetic", "kind_of_order_is_decided_in_this_method": false}, "notes_on_the_results": {"notes": ["Spin–orbit coupling is added to the collinear state by second variation. In r²SCAN the spin moments within atomic spheres are Cr 2.43 μB. This calculation leaves out the U, so its moments and gap differ from the ground state's. Without spin–orbit coupling, and on a rough k-mesh, the gap is about 3.2 eV.", "The spins come out lying in the plane at right angles to c. Along c they cost 0.0049 meV per magnetic atom more, so K = −0.0047 MJ/m³. K is less than semilocal functionals usually miss by in an insulator, so which direction is easier isn't settled.", "In meV per magnetic atom, the energy along a less that along c is made of +0.0117 from spin–orbit coupling in second variation and −0.0166 from the dipolar fields between the atoms (without a sample's shape). Half the change in each element's spin–orbit energy is Rb −0.0001, Cr +0.0072, S +0.0016, O +0.0030. That splits what two elements cause together equally between them, and would add up to the first part if second order were exact.", "Orbital moments are means over a site's atoms, projected on orthogonalised (Löwdin) atomic orbitals, in second variation, and positive where parallel to the atom's spin.", "The anisotropy field 2|K|/M would be 0.056 T, but no field, magnetic hardness or energy product is given as a value, since K's sign isn't settled.", "The dipolar part is summed over the spin density of the run without spin–orbit coupling. It leaves out each atom's field on itself, taking an atom to be all the points that lie nearest to it. With touching spheres as the atoms, it would be −0.0184 meV per magnetic atom, in place of −0.0166.", "In its projected form, r²SCAN sees the spin density only along the direction that is being tested, so a tilt of the spins away from that direction has no exchange field.", "The finest k-mesh has 600 points, with a smearing of 0.05 eV. The directions are compared by their free energies at that smearing. The PAW data and the cutoff, of 594 eV, are the defaults of the DFT code.", "The remaining notes are on the crystal's structure and ground state.", "The magnetic order is undecided, since the lowest states are too close to rank with confidence."]}, "run_times": {"this_property": ["r²SCAN single point (12 atoms, 75 k-points, spin-polarised): 13 s on 4 vCPUs (Intel Xeon).", "NumPy and SciPy, dipolar sum over the spin density: 8 s on 4 vCPUs (Intel Xeon).", "r²SCAN single point with force-theorem magnetic anisotropy, continued from the converged state (12 atoms, 75 k-points, 600-point k-mesh for the non-self-consistent bands, spin-polarised): 77 s on 4 vCPUs (Intel Xeon).", "Together these used 6.5 vCPU-minutes."]}}